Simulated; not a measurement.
{"formula": "Ba3P4O13", "space_group": "P-1", "property": "elastic stiffness", "method": {"name": "r²SCAN, from the stresses under strains of about 1% with the atoms relaxed, at 0 K", "program": "dft", "known_error": "In our tests of r²SCAN on semiconductors and insulators without moments, the bulk modulus was typically 6% from the measured one (167 crystals), and the shear modulus 4%, mostly too high (57)."}, "notes": ["The constants are the independent ones, in Voigt's notation, with x along a and y in the plane of a and b.", "The first three moduli are a polycrystal's, as Hill's means of Reuss's and Voigt's bounds, and they give the sound speeds and the Debye temperature. The hydrostatic bulk modulus is a single crystal's, in the limit of zero pressure. The minimum conductivity is Cahill's estimate of what vibrations alone would carry in the same solid fully disordered, at high temperature, and isn't the crystal's.", "An elastically stable crystal can still have unstable vibrations.", "The remaining notes are on the crystal's structure and ground state.", "The gap in r²SCAN is typically 20 to 30% too narrow, by our tests."], "values": {"bulk_modulus_GPa": 51.7, "shear_modulus_GPa": 24.9, "young_modulus_GPa": 64.3, "poisson_ratio": 0.29, "elastically_stable": true, "elastic_constants_GPa": {"C11": 110, "C12": 39.1, "C13": 31.2, "C22": 109, "C23": 20.3, "C33": 87.2, "C44": 16.6, "C55": 23.3, "C66": 28.1, "C14": -2.7, "C15": -1.0, "C16": 0.2, "C24": 6.0, "C25": -0.6, "C26": 8.8, "C34": -10.0, "C35": -10.4, "C36": 6.7, "C45": 4.2, "C46": 6.7, "C56": -0.4}, "density_g_per_cm3": 4.06, "hydrostatic_bulk_modulus_GPa": 49.2, "bulk_modulus_bounds_GPa": [49.2, 54.1], "shear_modulus_bounds_GPa": [21.8, 28.0], "universal_anisotropy_index": 1.5, "bulk_over_shear_modulus": 2.08, "young_moduli_along_x_y_z_GPa": [88.4, 88.7, 65.6], "linear_compressibilities_along_x_y_z_per_TPa": [4.3, 5.92, 10.1], "longitudinal_sound_speed_km_per_s": 4.57, "transverse_sound_speed_km_per_s": 2.47, "mean_sound_speed_km_per_s": 2.76, "debye_temperature_K": 332, "minimum_lattice_thermal_conductivity_W_per_m_K": 0.86}, "measured": ["Measured on Ba3P4O13 (phase not stated): density 4.1 g/cm³ (Eu-doped)."], "structure": {"cell": {"a": 7.592, "b": 8.655, "c": 10.611, "alpha": 108.08, "beta": 104.58, "gamma": 102.47}, "sites": [["Ba", "1a", 0, 0, 0], ["Ba", "1f", 0.5, 0, 0.5], ["Ba", "2i", 0.1327, 0.221, 0.7287], ["Ba", "2i", 0.3492, 0.7695, 0.7707], ["P", "2i", 0.1626, 0.5413, 0.366], ["P", "2i", 0.1741, 0.2047, 0.3641], ["P", "2i", 0.3418, 0.8191, 0.1453], ["P", "2i", 0.3481, 0.4802, 0.1355], ["O", "2i", 0.0314, 0.8847, 0.7408], ["O", "2i", 0.0383, 0.5155, 0.7338], ["O", "2i", 0.1925, 0.4091, 0.439], ["O", "2i", 0.2021, 0.8363, 0.224], ["O", "2i", 0.2051, 0.1439, 0.4851], ["O", "2i", 0.2153, 0.3074, 0.0318], ["O", "2i", 0.2303, 0.715, 0.483], ["O", "2i", 0.3011, 0.6136, 0.0688], ["O", "2i", 0.3112, 0.5418, 0.283], ["O", "2i", 0.3114, 0.8841, 0.0267], ["O", "2i", 0.3245, 0.2027, 0.2947], ["O", "2i", 0.4421, 0.4983, 0.8221], ["O", "2i", 0.4489, 0.1035, 0.7558]], "relaxed_in": "r²SCAN", "starting_structure": "a measured one from the Crystallography Open Database"}, "ground_state": {"method": "r²SCAN", "program": "dft", "energy_above_hull_meV_per_atom": 1, "magnetic_order": "none"}, "run_times": {"this_property": ["r²SCAN relaxation in a fixed cell for the elastic constants, 13 runs (40 atoms, 36 k-points): from 39 s (4 steps) to 84 s (9 steps) on 16 vCPUs (AMD EPYC), summing to 14 min."]}}